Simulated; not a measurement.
{"formula": "Sr4Cu2WMoO12", "space_group": "P4/m", "property": "phonon spectrum", "method": {"name": "harmonic phonons by finite displacements in r²SCAN", "program": "The DFT code for the forces and phonopy 4.13 for the interpolation, with our own scripts for the force constants and sums", "known_error": "In our tests of r²SCAN on magnetic insulators, mostly with a U, the highest optical frequency at Γ, without any longitudinal shift, was typically 1% from the measured one and at worst 35% (17 crystals), and the entropy, which lacks the spins' part, up to 22% too low (4)."}, "notes": ["The force constants are from frozen waves at 8 distinct wavevectors, on a superlattice that is at least 10 Å across.", "Its magnetic state has less symmetry than its space group, as has any distortion that comes with it, which can split modes, and where it makes two kinds of one named point, the softer is listed.", "The LO–TO splitting is from Born charges and ε∞ found by perturbation theory with PBEsol+U, on the crystal as relaxed in PBEsol+U, with a U of 7 eV on Cu, 4.38 eV on Mo and 6.2 eV on W, so the longitudinal modes and the highest frequency are less sure than the rest.", "The sums over the modes are given whether or not the crystal survives to each temperature, and leave out anharmonicity, thermal expansion and the spins' part.", "An instability between the calculated wavevectors could be missed, as could a weak one to a uniform strain.", "The Debye temperature is that of a Debye spectrum with the same mean frequency, and can lie far from the usual one, which rests on the sound waves.", "The dispersion's lines are in the reciprocal axes of the conventional cell, and run from Γ up to the wave that doubles the primitive cell. A point with * is interpolated, which is least sure for the lowest branches, and can make a real mode imaginary. At ζ = 0 the longitudinal modes have their shift for that direction. The moments make some equivalent directions unlike. Each line is only one of those, and its indices don't say which.", "The values leave out spin–orbit coupling.", "The remaining notes are on the crystal's structure and ground state.", "r²SCAN can choose the wrong magnetic order, or give one to a crystal that really has none."], "caution": "The crystal's structure or ground state is in some doubt; see the notes after the results.", "values": {"has_imaginary_modes": false, "highest_frequency_cm-1": 839, "optical_frequencies_at_gamma_cm-1": [73, 74, 81, 81, 94, 97, 97, 124, 128, 129, 129, 134, 134, 144, 144, 145, 152, 153, 172, 195, 196, 204, 205, 206, 210, 225, 227, 264, 274, 279, 284, 295, 299, 309, 313, 333, 344, 348, 392, 392, 425, 425, 430, 451, 468, 545, 572, 581, 595, 602, 603, 610, 623, 623, 703, 796, 839], "frequencies_at_zone_boundary_cm-1": {"Z": [49, 49, 52, 52, 90, 98, 109, 111, 113, 113, 118, 118, 128, 128, 132, 132, 144, 144, 148, 148, 150, 152, 175, 196, 207, 219, 220, 221, 228, 230, 268, 269, 289, 291, 293, 296, 310, 314, 330, 334, 410, 410, 414, 414, 431, 437, 458, 463, 545, 575, 595, 602, 603, 604, 622, 623, 705, 722, 799, 839], "M": [63, 63, 74, 75, 81, 88, 99, 100, 102, 104, 124, 129, 135, 135, 138, 138, 153, 153, 163, 169, 170, 172, 206, 206, 221, 223, 231, 233, 266, 266, 267, 267, 271, 273, 302, 303, 362, 372, 378, 386, 395, 395, 403, 406, 444, 447, 458, 458, 553, 570, 577, 585, 604, 604, 621, 622, 728, 754, 773, 812], "R": [66, 68, 88, 91, 95, 95, 99, 100, 104, 106, 121, 122, 141, 144, 152, 155, 155, 155, 157, 159, 176, 187, 192, 192, 199, 200, 220, 224, 240, 241, 257, 259, 279, 287, 288, 291, 302, 312, 356, 372, 407, 410, 416, 420, 428, 429, 454, 456, 513, 540, 547, 548, 584, 621, 629, 667, 741, 753, 792, 833], "X": [71, 73, 82, 87, 95, 95, 97, 100, 121, 124, 125, 127, 131, 132, 141, 144, 147, 158, 162, 169, 169, 182, 185, 186, 200, 211, 230, 236, 245, 246, 265, 266, 280, 285, 289, 291, 303, 316, 346, 372, 401, 409, 409, 413, 440, 441, 443, 445, 513, 540, 564, 581, 585, 594, 629, 667, 733, 742, 792, 833], "A": [82, 82, 83, 84, 88, 94, 98, 100, 104, 108, 117, 118, 138, 139, 152, 152, 158, 161, 162, 163, 164, 170, 177, 180, 233, 235, 237, 239, 265, 266, 279, 279, 283, 284, 288, 292, 354, 372, 378, 383, 395, 398, 402, 406, 449, 450, 453, 456, 550, 550, 566, 604, 604, 604, 621, 621, 733, 764, 769, 812]}, "dispersion_cm-1": {"(ζ, 0, 0)": {"ζ = 0": [0, 0, 0, 73, 74, 81, 82, 94, 97, 97, 124, 128, 129, 129, 134, 144, 144, 145, 145, 152, 153, 172, 195, 196, 205, 205, 211, 223, 227, 237, 264, 274, 280, 288, 296, 300, 309, 333, 343, 346, 392, 392, 419, 425, 425, 430, 451, 468, 545, 572, 581, 595, 602, 610, 611, 623, 703, 748, 796, 839], "ζ = 1/4*": [43, 51, 83, 84, 92, 94, 94, 97, 98, 107, 112, 125, 131, 134, 137, 139, 143, 148, 149, 160, 170, 173, 186, 196, 209, 210, 217, 228, 234, 245, 263, 272, 277, 286, 292, 299, 305, 331, 339, 365, 380, 398, 422, 424, 433, 438, 442, 459, 525, 560, 569, 579, 599, 600, 619, 652, 723, 746, 793, 837], "ζ = 1/2": [71, 73, 82, 86, 95, 95, 97, 99, 121, 124, 125, 127, 131, 132, 141, 143, 147, 158, 162, 169, 169, 183, 185, 186, 200, 210, 229, 236, 244, 244, 265, 266, 280, 284, 289, 291, 302, 310, 346, 373, 402, 409, 411, 413, 441, 441, 443, 446, 514, 541, 564, 581, 585, 595, 629, 667, 737, 744, 792, 833]}, "(ζ, ζ, 0)": {"ζ = 0": [0, 0, 0, 73, 74, 81, 82, 94, 97, 97, 124, 128, 129, 130, 134, 144, 144, 145, 145, 152, 153, 172, 195, 196, 205, 205, 211, 223, 226, 236, 264, 274, 283, 288, 296, 299, 311, 333, 342, 347, 392, 392, 418, 425, 425, 430, 451, 468, 545, 572, 581, 595, 603, 610, 610, 623, 703, 747, 796, 839], "ζ = 1/4*": [52, 71, 79, 85, 87, 93, 99, 100, 102, 110, 123, 124, 129, 132, 142, 143, 148, 150, 164, 165, 168, 180, 184, 203, 210, 216, 217, 223, 238, 260, 263, 273, 277, 282, 289, 291, 326, 345, 356, 368, 381, 394, 416, 431, 437, 442, 446, 454, 540, 573, 576, 579, 590, 601, 617, 625, 733, 756, 791, 833], "ζ = 1/2": [63, 63, 74, 75, 81, 88, 99, 100, 102, 104, 124, 129, 135, 135, 138, 138, 153, 153, 163, 169, 170, 172, 206, 206, 221, 223, 231, 233, 266, 266, 267, 267, 271, 273, 302, 303, 362, 372, 378, 386, 395, 395, 403, 406, 444, 447, 458, 458, 553, 570, 577, 585, 604, 604, 621, 622, 728, 754, 773, 812]}, "(0, 0, ζ)": {"ζ = 0": [0, 0, 0, 73, 74, 81, 81, 94, 97, 97, 124, 128, 129, 129, 134, 134, 144, 144, 151, 153, 163, 195, 196, 204, 205, 205, 211, 219, 225, 227, 264, 274, 279, 284, 295, 299, 309, 313, 344, 348, 392, 392, 425, 425, 429, 441, 451, 468, 545, 572, 595, 602, 603, 610, 623, 623, 703, 714, 796, 839], "ζ = 1/4*": [27, 27, 50, 70, 70, 92, 93, 99, 106, 106, 120, 123, 129, 129, 133, 133, 141, 141, 147, 152, 169, 177, 177, 204, 206, 211, 213, 220, 229, 231, 265, 273, 283, 287, 295, 298, 309, 313, 337, 341, 399, 399, 422, 422, 430, 439, 454, 466, 545, 573, 595, 602, 603, 607, 622, 623, 704, 719, 798, 839], "ζ = 1/2": [49, 49, 52, 52, 90, 98, 109, 111, 113, 113, 118, 118, 128, 128, 132, 132, 144, 144, 148, 148, 150, 152, 175, 196, 207, 219, 220, 221, 228, 230, 268, 269, 289, 291, 293, 296, 310, 314, 330, 334, 410, 410, 414, 414, 431, 437, 458, 463, 545, 575, 595, 602, 603, 604, 622, 623, 705, 722, 799, 839]}}, "density_of_states": {"bin_width_cm-1": 50, "percent_of_modes": [1, 11, 17, 12, 9, 11, 4, 4, 9, 2, 2, 6, 5, 0, 2, 3, 2]}, "mean_frequency_cm-1": 311, "mean_frequency_by_element_cm-1": {"Sr": 124, "Cu": 207, "W": 193, "Mo": 265, "O": 404}, "debye_temperature_of_the_mean_frequency_K": 597, "widest_gap_cm-1": 44, "branch_groups": [{"branches": 48, "range_cm-1": [0, 468], "kinetic_energy_percent": {"O": 51, "Sr": 25, "Cu": 12}}, {"branches": 8, "range_cm-1": [512, 667], "kinetic_energy_percent": {"O": 96}}, {"branches": 3, "range_cm-1": [703, 799], "kinetic_energy_percent": {"O": 96}}, {"branches": 1, "range_cm-1": [812, 839], "kinetic_energy_percent": {"O": 99}}], "zero_point_energy_meV_per_atom": 57.8, "vibrational_free_energy_meV_per_atom": {"50 K": 58, "100 K": 55, "200 K": 44, "298 K": 23, "600 K": -76, "1000 K": -264}, "vibrational_entropy_J_per_K_mol_atoms": {"50 K": 1.8, "100 K": 6.6, "200 K": 16.0, "298 K": 23.4, "600 K": 38.8, "1000 K": 51.0}, "isochoric_heat_capacity_J_per_K_mol_atoms": {"50 K": 4.2, "100 K": 10.0, "200 K": 16.8, "298 K": 20.1, "600 K": 23.4, "1000 K": 24.4}, "isochoric_specific_heat_at_298_K_J_per_g_K": 0.423, "mean_on_site_force_constant_N_per_m": {"Sr": 95, "Cu": 191, "W": 606, "Mo": 531, "O": 192}, "rms_displacement_along_one_axis_at_298_K_Å": {"Sr": 0.09, "Cu": 0.073, "W": 0.06, "Mo": 0.062, "O": 0.096}, "rms_displacement_along_one_axis_at_0_K_Å": {"Sr": 0.042, "Cu": 0.039, "W": 0.027, "Mo": 0.031, "O": 0.06}, "rms_displacement_by_axis_at_298_K_Å": {"Sr": {"c": 0.097, "perpendicular to c": 0.086}, "Cu": {"c": 0.091, "perpendicular to c": 0.061}, "W": {"c": 0.063, "perpendicular to c": 0.058}, "Mo": {"c": 0.065, "perpendicular to c": 0.061}, "O": {"c": 0.105, "perpendicular to c": 0.091}}}, "structure": {"cell": {"a": 5.384, "c": 8.533}, "sites": [["Sr", "4i", 0, 0.5, 0.2489], ["Cu", "1a", 0, 0, 0], ["Cu", "1d", 0.5, 0.5, 0.5], ["W", "1b", 0, 0, 0.5], ["Mo", "1c", 0.5, 0.5, 0], ["O", "2g", 0, 0, 0.275], ["O", "2h", 0.5, 0.5, 0.2244], ["O", "4j", 0.207, 0.2984, 0], ["O", "4k", 0.1999, 0.7058, 0.5]], "relaxed_in": "r²SCAN", "starting_structure": "a calculated one from the Alexandria database"}, "ground_state": {"method": "r²SCAN", "program": "dft", "energy_above_hull_meV_per_atom": 34, "magnetic_order": "antiferromagnetic"}, "notes_on_the_results": {"notes": ["The optical frequencies at Γ are without the shift of the longitudinal modes, which takes none above the highest.", "The zone's boundary is listed only where a wave doubles the cell. The softest mode there has 37% of its kinetic energy on W, 35% on Sr, 17% on O and 11% on Cu, and moves the atoms mostly perpendicular to c.", "The forces are those of its calculated antiferromagnetic order at 0 K.", "The remaining notes are on the crystal's structure and ground state.", "Without a U, the gap in r²SCAN of a compound with moments on an open d shell can be several times too narrow."]}, "run_times": {"this_property": ["r²SCAN single point, 301 runs (spin-polarised): from 1.7 min (40 atoms, 128 k-points) to 17 min (80 atoms, 64 k-points) on 16 vCPUs, summing to 31 h.", "PBEsol+U single point, 3 runs (40 atoms, spin-polarised): from 26 s (24 k-points) to 59 s (90 k-points) on 16 vCPUs (Intel Xeon), summing to 1.9 min.", "PBEsol+U search for the lowest filling of the orbitals (40 atoms, 6 k-points, spin-polarised, light settings): 74 s on 4 vCPUs (Intel Xeon).", "PBEsol+U relaxation (40 atoms, 24 k-points, spin-polarised, 6 steps): 30 s on 16 vCPUs (AMD EPYC).", "PBEsol+U single point with band energies, 3 runs (40 atoms, 90 k-points, spin-polarised): from 77 s (bands at 76 k-points) to 2.6 min (bands at 50 k-points) on 16 vCPUs, summing to 5.8 min.", "PBEsol+U DFPT permittivity and Born charges with their ground state (40 atoms, 36 k-points, further k-points of its own for the field's response, spin-polarised): 6.2 min on 16 vCPUs (Intel Xeon).", "phonopy, phonon spectrum and thermal properties from given force constants (20 atoms): 4 s on 4 vCPUs (AMD EPYC).", "phonopy, phonon density of states from given force constants (20 atoms): 3 s on 4 vCPUs (AMD EPYC).", "phonopy, phonon dispersion from given force constants (20 atoms): 2 s on 4 vCPUs (AMD EPYC).", "Together these used 501 vCPU-hours."]}}